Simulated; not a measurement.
{"formula": "ZrTi2In", "space_group": "P4/mmm", "property": "electric field gradients and quadrupole couplings", "method": {"name": "r²SCAN", "program": "dft", "known_error": "In our tests on 74 crystals, none a known magnet or with a U, 83 quadrupole couplings lay typically 10% from the measured ones, but small ones can be far off, and in four salts with nearly degenerate d orbitals Fe's Mössbauer splittings were mostly 1.6 to 3 times too large."}, "notes": ["The gradients are for atoms at rest. Vzz is the tensor's principal value of largest size. A coupling is the size of eQVzz/h, for the isotope's tabulated quadrupole moment Q (Stone, IAEA, INDC(NDS)-0833, 2021).", "Spin–orbit coupling is left out, which can move the gradients at and beside In. In our tests it moved some heavy elements' by next to nothing, and Bi's in Bi₂Se₃ by over half.", "The gradients are those of the magnetic state, whose order, uneven filling of the orbitals or slight distortion can give a site a gradient or an asymmetry that the structure's symmetry forbids. Where it makes a site's atoms differ, the largest is given. An NQR line leaves out the hyperfine field of that order, which would split it.", "The remaining notes are on the crystal's structure and ground state.", "r²SCAN can give a metal moments that are too large, or that the real one lacks, and can choose the wrong order."], "caution": "Some of these results are doubtful; see the notes after them.", "structure": {"cell": {"a": 4.312, "c": 4.264}, "sites": [["Zr", "1a", 0, 0, 0], ["Ti", "2e", 0, 0.5, 0.5], ["In", "1c", 0.5, 0.5, 0]], "relaxed_in": "r²SCAN", "starting_structure": "a calculated one from the Alexandria database"}, "values": {"sites": {"Zr": {"Vzz_1e21_V_per_m2": -1.33, "asymmetry": 0.0, "isotope": "91Zr", "quadrupole_coupling_size_MHz": 5.65, "highest_NQR_line_MHz": 1.7}, "Ti": {"Vzz_1e21_V_per_m2": -2.49, "asymmetry": 0.37, "isotope": "49Ti", "quadrupole_coupling_size_MHz": 14.8, "highest_NQR_line_MHz": 3.14}, "In": {"Vzz_1e21_V_per_m2": 2.47, "asymmetry": 0.0, "Vzz_axis": "along c", "isotope": "115In", "quadrupole_coupling_size_MHz": 46.2, "highest_NQR_line_MHz": 7.7}}}, "ground_state": {"method": "r²SCAN", "program": "dft", "energy_above_hull_meV_per_atom": 14, "magnetic_order": "antiferromagnetic"}, "notes_on_the_results": {"notes": ["By Löwdin's projections, In's p orbital along the axis of Vzz holds 0.96 electrons, and the two across it 0.95 each on average. These counts move charge from anions to cations, so they compare only between sites with like neighbours, and to about 0.03 electron. In our tests an imbalance of under 0.2 electron followed the gradient poorly.", "At Zr and Ti, a coarser mesh of k-points may change the gradient by up to a quarter, or by 0.04 × 10²¹ V/m² where it is small."]}, "run_times": {"this_property": ["r²SCAN single point with electric field gradients, 2 runs (8 atoms, spin-polarised): 17 s (1,210 k-points) and 35 s (2,560 k-points) on 16 vCPUs (AMD EPYC).", "r²SCAN single point (8 atoms, 512 k-points, spin-polarised): 28 s on 4 vCPUs (AMD EPYC).", "Together these used 16 vCPU-minutes."]}}